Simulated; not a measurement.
{"formula": "NiPSe", "space_group": "P2_13", "property": "optical response and colour of a metal", "method": {"name": "r²SCAN", "program": "dft", "known_error": "In our tests on 21 metals, its reflectance near 633 nm missed the measured one by 4 percentage points in the median, but by 19 to 28 in copper, TiN and AuAl₂, and in an earlier test by 38 in VN."}, "notes": ["The spectrum is that of independent particles, without local fields or spin–orbit coupling. The free electrons' damping isn't calculated, but taken as 0.1 eV. The transitions between bands are smeared by 0.1 eV, and their lifetimes, which would smooth peaks and dips, are left out.", "A reflectance is a flat surface's at normal incidence, and the colour is that of its mirror reflection in daylight. They and ε are means over polarisations. The film is free-standing and has that mean ε, and the sunlight is AM1.5G. The sphere is far smaller than the wavelength, and a value for a range is a mean over photon energy. The dip is the lowest clear local minimum from 390 to 750 nm, and its place is only rough.", "The lowest plasmon is taken as the first energy at which ε₁ rises through zero with an ε₂ under 2, or under 5 if that zero is sharp. The strongest peak of energy loss can lie far higher. Over 8 eV ε₁ often grazes zero, so the plasmon can be many eV wide, and another zero could have counted. Its energy hasn't been tested against measurement."], "structure": {"cell": {"a": 5.698}, "sites": [["Ni", "4a", 0.0145, 0.0145, 0.0145], ["P", "4a", 0.6163, 0.6163, 0.6163], ["Se", "4a", 0.3818, 0.3818, 0.3818]], "relaxed_in": "r²SCAN", "starting_structure": "a calculated one from the Alexandria database"}, "values": {"unscreened_plasma_energy_of_free_electrons_eV": 3.59, "lowest_plasmon_eV": 21.36, "interband_onset_eV": null, "reflectance_percent": {"450 nm": 51, "550 nm": 48, "633 nm": 43, "650 nm": 43}, "permittivity_at_633_nm": {"ε1": 10, "ε2": 15}, "dip_in_reflectance": {"wavelength_nm": 740, "reflectance_percent": 40}, "interband_ε2": {"0.5 eV": 85, "0.75 eV": 17, "1 eV": 19, "1.25 eV": 17, "1.5 eV": 15, "2 eV": 15, "3 eV": 24, "5 eV": 7.3}, "colour_CIELAB": {"L*": 74, "a*": 0, "b*": -5, "C*": 5}, "sunlight_absorbed_by_an_opaque_piece_percent": 48, "daylight_through_a_10_nm_film_percent": 24, "absorption_of_a_small_sphere_in_water_um2_per_um3": {"400 to 700 nm": 9.6, "700 to 1350 nm": 7.3}, "mean_interband_ε2_from_800_to_2500_nm": 24}, "ground_state": {"method": "r²SCAN", "program": "dft", "energy_above_hull_meV_per_atom": 60, "magnetic_order": "none"}, "notes_on_the_results": {"notes": ["The mean ε₁ first rises through zero at 1.18 eV, but with an ε₂ of 19 that is too damped to count as a plasmon. The lowest zero that is sharp, or has little loss, is the plasmon at 21.36 eV.", "Up to 8 eV, the mean ε₂ of the transitions between bands has local peaks of 25 at 2.9 eV and 6.8 at 7.0 eV. It is already over 1 at 0.3 eV, the lowest energy that is looked at, so no onset is given. A clear window, in which it stays under 1 just above the plasmon, is looked for only where the plasmon lies under 5 eV.", "Between 0.5 and 5 eV, a small sphere of it in water absorbs with its most prominent peak at 1.60 eV, where its cross-section for each volume is 9.6 μm² per μm³ and ε is 4.4 + 13i. By 5 eV that cross-section has risen further, to 65. The sphere's plasmon needs ε₁ near −3.5 and a small ε₂.", "The remaining notes are on the crystal's structure and ground state.", "Another structure of this formula, one built by analogy with a form of PdPSe, in space group Pbcn, lies 31 meV per atom below the crystal."]}, "run_times": {"this_property": ["r²SCAN single point with independent-particle optics (12 atoms, 432 k-points, 157 bands, k·p interpolation between the k-points): 3.4 min on 4 vCPUs (Intel Xeon)."]}}